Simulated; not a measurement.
{"formula": "CoNiPt2", "space_group": "P4/mmm", "property": "magnetic ground state among collinear orders", "method": {"name": "r²SCAN", "program": "dft", "known_error": "On metals of V to Ni other than oxides and halides in our tests, it told rightly whether a magnet has a net moment or is an antiferromagnet in 82 of 96, made strong magnets' net moments 14% too large on average, and gave moments to 13 of 22 that have no magnetic order. Its competing phases and elements may have used any of our builds. Put on one zero, their energies agreed within 0.13 meV per atom in nine of ten, but about one magnetic run in fifty ended in another state."}, "notes": ["The moments are spins alone, and a site's is that within a sphere whose radius is about 0.4 of its atom's shortest bond.", "The values with spin–orbit coupling rest on a further run, with no atom moved and the spins started along c. All the others leave it out.", "Moments that are too large can reverse the polarisation's sign, as they do in iron.", "r²SCAN puts the magnetic metals Cr, Fe and Co too low in energy beside many of their compounds, so one that has been made can seem unstable, most of all where that element is among its competing phases.", "In our tests r²SCAN made most magnetic metals' net moments too large, a few by over half. A weak moment can be several times too large, and even a large one may not be real."], "caution": "Some of these results are doubtful; see the notes after them.", "structure": {"cell": {"a": 2.69, "c": 7.308}, "sites": [["Co", "1a", 0, 0, 0], ["Ni", "1b", 0, 0, 0.5], ["Pt", "2h", 0.5, 0.5, 0.2502]], "relaxed_in": "r²SCAN", "starting_structure": "a calculated one from the Materials Project"}, "values": {"magnetic_order": "ferromagnetic", "kind_of_order_is_decided_in_this_method": true, "net_moment_μB_per_formula_unit": 3.73, "magnetisation_T": 0.82, "site_moments_μB": {"Co": 2.19, "Ni": 0.97, "Pt": 0.39}, "spin_polarisation_at_fermi_level_percent": -68, "with_spin_orbit": {"sizes_of_spin_moments_μB": {"Co": 2.18, "Ni": 0.94, "Pt": 0.38}, "net_spin_moment_μB_per_formula_unit": 3.67}, "without_it_on_the_same_k_points": {"sizes_of_spin_moments_μB": {"Co": 2.19, "Ni": 0.96, "Pt": 0.39}, "net_spin_moment_μB_per_formula_unit": 3.72}, "list_of_orders": [{"order": "parallel spins", "energy_meV_per_magnetic_atom": 0}, {"order": "spins opposed in none of the Co–Co pairs at 2.69 Å, none of the Ni–Ni pairs at 2.69 Å and half of the Co–Ni pairs at 3.65 Å", "energy_meV_per_magnetic_atom": 37}, {"order": "Co opposed to Ni (spins opposed in none of the Co–Co pairs at 2.69 Å, none of the Ni–Ni pairs at 2.69 Å and all of the Co–Ni pairs at 3.65 Å)", "energy_meV_per_magnetic_atom": 38}, {"order": "spins opposed in all of the Co–Co pairs at 2.69 Å, all of the Ni–Ni pairs at 2.69 Å and all of the Co–Ni pairs at 3.65 Å", "energy_meV_per_magnetic_atom": 52}]}, "ground_state": {"method": "r²SCAN", "program": "dft", "energy_above_hull_meV_per_atom": 7}, "notes_on_the_results": {"notes": ["By their coarse meshes of k-points, the list's energies can be several meV off.", "The polarisation is averaged over about 0.1 eV, and is negative since it favours the minority spin.", "This is the lowest state found from 14 collinear starts. The list's distances and energies, per Co or Ni atom, are from rougher runs with fewer k-points, on the structure relaxed from parallel spins. With the two compared states relaxed and with the full k-points, the best other state lies 34 meV per Co or Ni atom higher. The list leaves out further states, from +51 up."]}}